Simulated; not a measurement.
{"formula": "ScNi3Al9", "space_group": "R32", "property": "relaxed structure and formation energy", "method": {"name": "r²SCAN", "program": "dft", "known_error": "On alloys and other crystals with few anions or none in our tests, it missed measured formation enthalpies by 0.05 eV per atom and volumes by 1.5% on average. Its competing phases and elements may have used any of our builds. Put on one zero, their energies agreed within 0.13 meV per atom in nine of ten, but about one magnetic run in fifty ended in another state."}, "notes": ["A learned potential took the relaxation's first steps, and DFT finished it. No distortion of lower symmetry was looked for, except any that an order of spins or orbitals brings, so the crystal may be unstable against one.", "The hull is built from a list of measured and predicted phases of these elements, in the same method. Most of those were relaxed by a learned potential and then loosely by DFT, which in a few left the potential's cell as it was.", "In our tests the cohesive energies of 22 transition metals missed by 0.4 eV per atom on average, and a compound carries its elements' errors in proportion.", "The states at the Fermi level are averaged over about 0.1 eV.", "A label such as Al1 counts that element's sites, in the structure's order.", "The formation energy is relative to hcp Sc (ferromagnetic in r²SCAN, unlike the real metal; the moments lower that metal by about 40 meV per Sc atom), ferromagnetic fcc Ni and fcc Al.", "Our list of phases has no other structure of this formula, so none was compared."], "structure": {"cell": {"a": 7.174, "c": 27.013}, "sites": [["Sc", "6c", 0, 0, 0.1669], ["Ni", "18f", 0, 0.6603, 0.4187], ["Al", "6c", 0, 0, 0.0532], ["Al", "6c", 0, 0, 0.2805], ["Al", "6c", 0, 0, 0.3888], ["Al", "9d", 0.6655, 0, 0], ["Al", "9e", 0.7856, 0, 0.5], ["Al", "18f", 0, 0.3334, 0.4355]], "relaxed_in": "r²SCAN", "before_relaxation": {"source": "a guess, made by putting other elements into another crystal's structure, and relaxing or resizing it with learned potentials", "space_group": "R32", "cell": {"a": 7.179, "c": 27.064}, "sites": [["Sc", "6c", 0, 0, 0.1668], ["Ni", "18f", 0, 0.6596, 0.4187], ["Al", "6c", 0, 0, 0.0531], ["Al", "6c", 0, 0, 0.2809], ["Al", "6c", 0, 0, 0.3876], ["Al", "9d", 0.6683, 0, 0], ["Al", "9e", 0.7861, 0, 0.5], ["Al", "18f", 0.0001, 0.3319, 0.4349]]}}, "values": {"formation_energy_eV_per_atom": -0.54, "energy_above_hull_meV_per_atom": 0, "cohesive_energy_eV_per_atom": 4.41, "band_gap_eV": 0.0, "states_at_fermi_level_per_eV_per_atom": 0.17, "unenhanced_sommerfeld_coefficient_mJ_per_K2_per_mol_of_atoms": 0.4, "density_g_per_cm3": 3.84, "volume_Å3_per_atom": 15.44, "magnetic_order": "none", "dimensions_of_bonding": 3, "is_polar": false, "nearest_neighbours_Å": {"Ni–Al": 2.31, "Sc–Al": 2.91}, "neighbours": {"Sc": "11 Al at 2.91 to 3.07 Å and 6 Ni (3 at 3.23 and 3 at 3.24 Å)", "Ni": "8 Al at 2.31 to 2.57 Å and 2 Sc at 3.23 and 3.24 Å", "Al1 and Al2": "3 Ni at 2.52 to 2.53 Å, 7 Al at 2.73 to 2.93 Å and 1 Sc at 3.07 Å", "Al3": "3 Ni at 2.57 Å and 7 Al (3 at 2.70, 3 at 2.82 and 1 at 2.93 Å)", "Al4": "2 Ni at 2.31 Å (178° apart) and 6 Al (2 at 2.78, 2 at 2.80 and 2 at 2.82 Å)", "Al5": "2 Ni at 2.37 Å (135° apart), 6 Al (2 at 2.66 and 4 at 2.73 Å) and 2 Sc at 2.91 Å", "Al6": "3 Ni (1 at 2.39 and 2 at 2.46 Å), 5 Al (1 at 2.70, 3 at 2.73 and 1 at 2.74 Å) and 2 Sc at 2.95 and 2.96 Å"}, "lowest_mixture_of_other_formulas": [{"formula": "Sc2NiAl8", "space_group": "P4/mmm", "share_of_atoms": 0.423, "formation_energy_eV_per_atom": -0.5, "structure_is_from": "Alexandria"}, {"formula": "Ni2Al3", "space_group": "P-3m1", "share_of_atoms": 0.321, "formation_energy_eV_per_atom": -0.64, "structure_is_from": "the Materials Project"}, {"formula": "NiAl3", "space_group": "Pnma", "share_of_atoms": 0.256, "formation_energy_eV_per_atom": -0.412, "structure_is_from": "the Materials Project"}], "energy_above_that_mixture_meV_per_atom": -18}, "notes_on_the_results": {"notes": ["The relaxed crystal is itself among the listed phases, one built by analogy with a form of ErNi₃Al₉.", "No lower state came from starting with parallel or opposed spins."]}, "run_times": {"relaxation_and_ground_state": ["The learned potential PET-OMat, first guess at the structure, which DFT may not use (26 atoms): 7 s on 4 vCPUs (AMD EPYC).", "r²SCAN single point, 3 runs (26 atoms): from 22 s (108 k-points, light settings) to 32 s (25 k-points, spin-polarised) on 4 vCPUs (AMD EPYC), summing to 79 s.", "r²SCAN single point, 8 runs: from 12 s (26 atoms, 108 k-points, spin-polarised, light settings) to 39 s (52 atoms, 54 k-points, spin-polarised, light settings) on 16 vCPUs (AMD EPYC), summing to 2.8 min.", "r²SCAN relaxation, 2 runs (26 atoms): 18 s (108 k-points, 5 steps) and 20 s (245 k-points, 3 steps) on 16 vCPUs (AMD EPYC).", "r²SCAN single point with band energies (26 atoms, 196 k-points, bands at 90 k-points): 33 s on 16 vCPUs (AMD EPYC).", "Together these used 69 vCPU-minutes."]}}